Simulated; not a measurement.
{"formula": "LaPO4", "space_group": "I4_1/a", "property": "Bader charges", "method": {"name": "r²SCAN, with Bader's analysis of the density", "program": "our DFT code", "known_error": "In our tests on over 100 crystals, our DFT code's and VASP's mean charges of an element differed by 0.01 e in the median, and by about 0.3 e at most, in perchlorates, where our DFT code's match a calculation with all the electrons."}, "notes": ["A Bader charge is not an oxidation state: in a salt it's usually smaller, and in an alloy it also counts how the atoms share the space.", "Our own script averages the atoms' charges, and gives any maximum of the density on a bond between two like atoms of a non-metal or metalloid to those atoms.", "The remaining notes are on the crystal's structure and ground state.", "The gap in r²SCAN is typically 20 to 30% too narrow, by our tests."], "structure": {"origin_choice": 2, "cell": {"a": 4.995, "c": 11.901}, "sites": [["La", "4a", 0, 0.25, 0.125], ["P", "4b", 0, 0.25, 0.625], ["O", "16f", 0.1016, 0.0125, 0.6964]], "relaxed_in": "r²SCAN", "starting_structure": "a calculated one from the Open Quantum Materials Database"}, "values": {"mean_charges_e": {"La": 2.32, "P": 3.88, "O": -1.55}, "mean_basin_volumes_Å3": {"La": 17.6, "P": 2.7, "O": 13.5}}, "ground_state": {"method": "r²SCAN", "program": "our DFT code", "energy_above_hull_meV_per_atom": 59, "magnetic_order": "none"}, "notes_on_the_results": {"notes": ["The remaining notes are on the crystal's structure and ground state.", "The crystal lies 59 meV per atom above another structure of this formula, a measured one (COD 9001647) in space group P2_1/c."]}, "run_times": {"this_property": ["Our DFT code, r²SCAN single point with Bader charges (12 atoms, 256 k-points): 17 s on 4 vCPUs (Intel Xeon)."]}}